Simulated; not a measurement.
{"formula": "In3GaO6", "space_group": "Ia-3", "property": "point defect", "of": {"defect": "interstitial In"}, "method": {"name": "r²SCAN supercell at one k-point, searched from several starting structures in PBEsol, relaxed in VASP, given its energies by single points in our DFT code, corrected for its size, and set against HSE06's band edges", "program": "VASP 6.6.1 for the supercells' structures, with our DFT code for their energies, our DFT code for the band edges and the permittivity, and pydefect 0.10.1 for the correction", "known_error": "This sort of defect wasn't checked systematically, but donors' levels deeper than 0.1 eV were 0.4 eV from measured ones on average, and anion vacancies' 0.6 eV; formation energies were 0.5 eV off for Schottky and Frenkel pairs, nearly all in halides, and a like calculation of neutral oxygen vacancies was 0.8 eV off. All those tests but the oxygen vacancies' had VASP's energies for the supercells, and not our DFT code's. The cells weren't relaxed again in our DFT code, which would usually change the energies only slightly."}, "notes": ["Charges from +3 to +1 were calculated, in a supercell of 80 atoms whose images lie 9.9 Å apart. There, at one mean-value k-point, away from Γ, VASP relaxed five defect structures with PBEsol, and then, with r²SCAN, the best at each charge that the defect held. A relaxation stops, often at its first step in the second functional, once it is predicted to gain under 4 meV more in the first or 8 meV in the second, and that gain is counted. One that runs out of steps may have up to 50 meV left. The size correction (after Kumagai and Oba) uses a static permittivity of 11.2.", "The remaining notes are on the crystal's structure and ground state.", "The gap of an oxide of Zn, Cd, In or tetravalent Sn in r²SCAN is often half the real one."], "caution": "Some of these results are doubtful; see the notes after them.", "structure": {"cell": {"a": 9.935}, "sites": [["In", "24d", 0.2864, 0, 0.25], ["Ga", "8a", 0, 0, 0], ["O", "48e", 0.0868, 0.1331, 0.6291]], "relaxed_in": "r²SCAN", "starting_structure": "an ordered model of a disordered alloy, made by putting other elements into a structure from the Materials Project or the Crystallography Open Database and relaxing it with the learned potential PET-OMat"}, "values": {"host_band_gap_eV": 2.75, "stable_charges": null, "transition_levels": [{"charges": "+3/+2", "above_valence_band_eV": null, "below_conduction_band_eV": null}, {"charges": "+2/+1", "above_valence_band_eV": null, "below_conduction_band_eV": null}], "formation_energy_with_fermi_level_at_valence_band_top_eV": {"+3": null, "+2": -1.5, "+1": null}, "formation_energy_with_fermi_level_in_mid_gap_eV": null, "growth_for_these_energies": {"favours_the_defect": "most", "chemical_potentials_from_elements_at_0_K_eV": {"In": -0.03}, "in_equilibrium_with": ["the phases into which the crystal would decompose, in its place", "solid InGaO₃ from the Materials Project", "solid InO from Alexandria"]}, "opposite_growth": {"chemical_potentials_from_elements_at_0_K_eV": {"In": -2.98}, "in_equilibrium_with": ["the phases into which the crystal would decompose, in its place", "O₂ gas at 1000 K and 1 bar", "solid InGaO₃ from the Materials Project"], "adds_to_formation_energy_eV": 2.95}, "unpaired_electrons": {"+3": 0, "+2": 1}}, "ground_state": {"method": "r²SCAN", "program": "our DFT code", "energy_above_hull_meV_per_atom": 39, "magnetic_order": "none"}, "notes_on_the_results": {"notes": ["Aligned by the mean electrostatic potential, HSE06's valence-band top lies 0.74 eV below r²SCAN's, and its conduction-band bottom 0.23 eV above r²SCAN's, whose gap is 1.78 eV with the supercell's settings. Unless it is said below, a deep level stays put while those edges move, so its depth changes by that edge's shift.", "The formation energies and levels are from single points in our DFT code with r²SCAN, at the same k-point, on the structures that VASP relaxed: the perfect cell's and the defect's at charges of +3, +2 and +1. The elements' energies are our DFT code's too, as the chemical potentials are. The structures, the spins, the orbitals that decide which states count, the band masses and the relaxation that follows a capture are VASP's. So are r²SCAN's own gap and band edges above.", "The level (+2/+1) isn't given: a further electron may well be held like the one before it, but this method can't show how deeply. It isn't known whether the defect can turn negative. At a charge of +2 the electron has a wide orbital made of the band's own states, so that electron's energy is counted from the conduction-band bottom, and moves with it from r²SCAN to HSE06.", "At a charge of +3, it has 5 O at 2.01 to 2.25 Å, and one Ga atom has moved 0.8 Å away from it. At a charge of +2, with one unpaired electron, it has 6 O at 2.15 to 2.33 Å, and one Ga atom has moved 0.8 Å away from it.", "These energies put the crystal 39 meV per atom above its competing phases of other formulas, so it is taken as level with them, which narrows the chemical potentials' range or fixes them. From its element at 0 K, whatever else that would form, it costs 0.03 eV less.", "The following capture's numbers are only for information, and aren't settled, since the energy of one of its two charges isn't. At a charge of +2 the defect can capture a hole from the valence-band top, which frees 1.82 eV. Its luminescence isn't settled, since with the atoms held the charge of +3 came out below its relaxed state, so these numbers are only for information. The relaxation is −0.82 eV within the cell, and −0.62 eV with the correction for its size, which would put the emission's peak at 2.43 eV.", "Not every starting structure settled in the search for a distortion that traps an electron at a charge of +3, so a lower state at a charge of +2 may have been missed.", "These further numbers aren't settled. By r²SCAN's own states, at +3, +2 and +1, (+2/+1) lies 0.10 eV inside the conduction band. A carrier in a wide orbital is counted from its band edge there, and moves with it from r²SCAN to HSE06. The energy of so spread an electron depends on the cell. At its one k-point, the perfect crystal's lowest empty level lies 0.93 eV above the conduction-band bottom.", "At a charge of +3 the search missed a lower structure, that of the next charge, so its energy and levels aren't settled. That charge may be the lowest in mid-gap, so the energy there isn't settled. Whether a charge more negative than +1 is stable isn't known, since that turns on an energy that this method can't give.", "These numbers aren't settled, and are only for information. The charges that came out stable are +3, +2, +1 and 0. With the Fermi level at the valence-band top, the formation energy came out at −3.32 eV at a charge of +3, 1.15 eV or less at +1 and 3.88 eV or less at 0. A bound isn't a run's energy, but that of the next charge with a weakly bound carrier added. Counted from the valence-band top, the runs put the level (+3/+2) at 1.82 eV. In mid-gap the formation energy came out at 0.80 eV.", "O₂ is taken as no richer than at 1000 K and 1 bar, and all else is at 0 K. With the Fermi level less than 0.75 eV above the valence-band top its energy is below zero, so it would form until it had pushed the Fermi level back.", "The size correction reaches 2.3 eV, so the energy at a charge of +3 is less sure. Each charge's spin was chosen in PBEsol, at a k-point that splits degenerate levels, so a higher one may be the true one. Only its likeliest places were calculated, so a lower one may have been missed. Only the nearest neighbours are listed, so longer bonds may be left out. HSE06 often makes so wide a gap too narrow, by a few tenths of an eV or, in the widest, by over 2 eV, so levels may lie further from one edge or both than is given, and one just inside the true gap may be missed. The edges' error also passes into the formation energies of charged states, and of those with a shallow or localised carrier.", "The remaining notes are on the crystal's structure and ground state.", "Another structure of this formula, one from Alexandria in space group R-3, lies 19 meV per atom below the crystal."]}, "run_times": {"this_property": ["Our DFT code, r²SCAN single point, 5 runs: from 15 s (40 atoms, 3×3×3 k-mesh) to 95 s (81 atoms, 1 k-point, spin-polarised, charged cell) on 4 vCPUs (Intel Xeon), summing to 3.2 min.", "Our DFT code, HSE06 single point with band energies (40 atoms, 3×3×3 k-mesh, bands at 2 k-points): 2.5 min on 16 vCPUs (AMD EPYC).", "Our DFT code, r²SCAN single point with band energies (40 atoms, 32 k-points, bands at 4 k-points): 28 s on 4 vCPUs (AMD EPYC).", "Our DFT code, r²SCAN DFPT Γ-point phonons, permittivity and Born charges with their ground state (40 atoms, 32 k-points, 32-point k-mesh for the density and further k-points of its own for the field's response): 2.5 min on 16 vCPUs (AMD EPYC).", "pydefect, finite-size charge corrections, 13 runs: 2 to 3 s each on 4 vCPUs (AMD EPYC), summing to 28 s.", "Its runs, timed or not, include those on the perfect crystal, and any on an element, but not those behind its hull of competing phases."]}}